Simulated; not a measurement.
{"formula": "Y2Cu2O2TeS", "space_group": "P4mm", "property": "phonon spectrum", "method": {"name": "harmonic phonons by finite displacements in r²SCAN", "program": "The DFT code for the forces and phonopy 4.13 for the interpolation, with our own scripts for the force constants and sums", "known_error": "In our tests of r²SCAN on insulators without moments, the highest optical frequency at Γ, without any longitudinal shift, was typically 1.3% from the measured one (91 crystals) and the entropy at 298 K 1.2% (62), with nine in ten within about 6 and 4%, but one soft polar mode was 30% too low."}, "notes": ["The force constants are from frozen waves at 8 distinct wavevectors, on a superlattice that is at least 11 Å across.", "The LO–TO splitting is from Born charges and ε∞ found by perturbation theory with r²SCAN.", "The optical frequencies at Γ are without the shift of the longitudinal modes.", "The sums over the modes are given whether or not the crystal survives to each temperature, and leave out anharmonicity and thermal expansion.", "An instability between the calculated wavevectors could be missed, as could a weak one to a uniform strain.", "The Debye temperature is that of a Debye spectrum with the same mean frequency, and can lie far from the usual one, which rests on the sound waves.", "The dispersion's lines are in the reciprocal axes of the conventional cell, and run from Γ up to the wave that doubles the primitive cell. A point with * is interpolated, which is least sure for the lowest branches, and can make a real mode imaginary. At ζ = 0 the longitudinal modes have their shift for that direction.", "The values leave out spin–orbit coupling.", "The remaining notes are on the crystal's structure and ground state.", "r²SCAN puts Cu's and Ag's filled d levels too high, so such a compound's gap is typically 0.6 to 1.1 eV too narrow, and can close.", "With spin–orbit coupling a gap in r²SCAN is usually too narrow, so it needn't be nearer the real one than the gap without."], "structure": {"cell": {"a": 3.901, "c": 8.861}, "sites": [["Y", "1a", 0, 0, 0], ["Y", "1b", 0.5, 0.5, 0.2482], ["Cu", "2c", 0.5, 0, 0.6733], ["O", "2c", 0.5, 0, 0.1242], ["Te", "1a", 0, 0, 0.4635], ["S", "1b", 0.5, 0.5, 0.8219]], "relaxed_in": "r²SCAN", "starting_structure": "a calculated one from the Open Quantum Materials Database"}, "values": {"has_imaginary_modes": false, "highest_frequency_cm-1": 594, "optical_frequencies_at_gamma_cm-1": [55, 55, 70, 70, 98, 98, 99, 107, 146, 160, 160, 207, 207, 232, 255, 354, 370, 370, 476, 520, 520], "highest_longitudinal_frequency_at_gamma_cm-1": 572, "frequencies_at_zone_boundary_cm-1": {"Z": [29, 29, 42, 42, 73, 74, 74, 83, 98, 98, 99, 159, 159, 160, 208, 208, 235, 273, 353, 370, 370, 520, 520, 572], "X": [43, 58, 63, 74, 82, 101, 101, 114, 119, 126, 141, 141, 145, 205, 237, 238, 256, 264, 381, 383, 446, 460, 518, 522], "R": [43, 58, 62, 79, 82, 100, 100, 102, 113, 127, 141, 141, 151, 205, 236, 241, 253, 261, 381, 383, 446, 460, 520, 524], "M": [57, 67, 67, 76, 92, 105, 137, 137, 140, 140, 143, 158, 163, 255, 255, 263, 263, 265, 324, 346, 347, 347, 590, 594], "A": [57, 66, 66, 76, 92, 105, 139, 139, 141, 143, 143, 158, 165, 249, 249, 265, 269, 269, 324, 346, 346, 346, 589, 593]}, "dispersion_cm-1": {"(ζ, 0, 0)": {"ζ = 0": [0, 0, 0, 55, 60, 70, 71, 98, 99, 107, 116, 146, 160, 160, 207, 222, 232, 255, 354, 370, 458, 476, 520, 521], "ζ = 1/8*": [25, 26, 48, 65, 71, 72, 77, 96, 99, 102, 124, 145, 158, 176, 208, 229, 231, 251, 354, 377, 459, 471, 516, 525], "ζ = 1/4*": [37, 50, 68, 69, 81, 89, 89, 101, 102, 108, 136, 145, 153, 205, 209, 229, 245, 249, 356, 395, 432, 490, 503, 529], "ζ = 3/8*": [40, 62, 63, 74, 84, 92, 101, 104, 115, 126, 141, 144, 147, 207, 228, 234, 253, 259, 365, 405, 422, 481, 507, 528], "ζ = 1/2": [43, 58, 63, 74, 82, 101, 101, 114, 119, 126, 141, 141, 145, 205, 237, 238, 256, 264, 381, 383, 446, 460, 518, 522]}, "(ζ, ζ, 0)": {"ζ = 0": [0, 0, 0, 55, 60, 70, 71, 98, 99, 107, 116, 146, 160, 160, 207, 222, 232, 255, 354, 370, 458, 476, 520, 521], "ζ = 1/8*": [35, 44, 53, 65, 75, 79, 88, 88, 99, 113, 128, 145, 169, 177, 217, 230, 232, 249, 351, 368, 450, 490, 502, 536], "ζ = 1/4": [58, 63, 68, 77, 82, 90, 95, 99, 126, 127, 141, 145, 175, 214, 233, 238, 249, 254, 344, 361, 409, 447, 542, 562], "ζ = 3/8*": [58, 67, 68, 76, 92, 101, 115, 126, 137, 138, 143, 156, 169, 245, 248, 255, 258, 264, 336, 350, 368, 376, 579, 584], "ζ = 1/2": [57, 67, 67, 76, 92, 105, 137, 137, 140, 140, 143, 158, 163, 255, 255, 263, 263, 265, 324, 346, 347, 347, 590, 594]}, "(0, 0, ζ)": {"ζ = 0": [0, 0, 0, 55, 55, 70, 70, 98, 98, 99, 114, 157, 160, 160, 207, 207, 236, 272, 354, 370, 370, 520, 520, 572], "ζ = 1/8*": [9, 9, 21, 53, 53, 71, 71, 98, 98, 99, 112, 158, 160, 160, 207, 207, 236, 272, 354, 370, 370, 520, 520, 572], "ζ = 1/4*": [18, 18, 41, 50, 50, 73, 73, 98, 98, 99, 104, 159, 159, 159, 208, 208, 236, 273, 354, 370, 370, 520, 520, 572], "ζ = 3/8*": [25, 25, 45, 45, 60, 74, 74, 93, 98, 98, 99, 159, 159, 160, 208, 208, 235, 273, 353, 370, 370, 520, 520, 572], "ζ = 1/2": [29, 29, 42, 42, 73, 74, 74, 83, 98, 98, 99, 159, 159, 160, 208, 208, 235, 273, 353, 370, 370, 520, 520, 572]}}, "density_of_states": {"bin_width_cm-1": 40, "percent_of_modes": [1, 17, 18, 15, 3, 9, 11, 0, 5, 6, 3, 2, 3, 4, 2]}, "mean_frequency_cm-1": 216, "mean_frequency_by_element_cm-1": {"Y": 173, "Cu": 95, "O": 428, "Te": 107, "S": 226}, "debye_temperature_of_the_mean_frequency_K": 414, "widest_gap_cm-1": 51, "branch_groups": [{"branches": 18, "range_cm-1": [0, 273], "kinetic_energy_percent": {"Cu": 33, "Y": 32, "Te": 17, "S": 16}}, {"branches": 6, "range_cm-1": [324, 594], "kinetic_energy_percent": {"O": 94}}], "zero_point_energy_meV_per_atom": 40.1, "vibrational_free_energy_meV_per_atom": {"50 K": 39, "100 K": 35, "200 K": 17, "298 K": -11, "600 K": -138, "1000 K": -365}, "vibrational_entropy_J_per_K_mol_atoms": {"50 K": 4.1, "100 K": 11.5, "200 K": 23.3, "298 K": 31.7, "600 K": 48.0, "1000 K": 60.5}, "isochoric_heat_capacity_J_per_K_mol_atoms": {"50 K": 7.4, "100 K": 13.9, "200 K": 19.8, "298 K": 22.2, "600 K": 24.2, "1000 K": 24.7}, "isochoric_specific_heat_at_298_K_J_per_g_K": 0.357, "mean_on_site_force_constant_N_per_m": {"Y": 192, "Cu": 41, "O": 184, "Te": 99, "S": 105}, "rms_displacement_along_one_axis_at_298_K_Å": {"Y": 0.077, "Cu": 0.141, "O": 0.08, "Te": 0.097, "S": 0.101}, "rms_displacement_along_one_axis_at_0_K_Å": {"Y": 0.037, "Cu": 0.057, "O": 0.054, "Te": 0.039, "S": 0.053}, "rms_displacement_by_axis_at_298_K_Å": {"Y": {"c": 0.082, "perpendicular to c": 0.074}, "Cu": {"c": 0.133, "perpendicular to c": 0.144}, "O": {"c": 0.092, "perpendicular to c": 0.074}, "Te": {"c": 0.098, "perpendicular to c": 0.096}, "S": {"c": 0.091, "perpendicular to c": 0.105}}}, "ground_state": {"method": "r²SCAN", "program": "dft", "energy_above_hull_meV_per_atom": 98, "magnetic_order": "none"}, "notes_on_the_results": {"notes": ["The zone's boundary is listed only where a wave doubles the cell. The softest mode there has 49% of its kinetic energy on Y, 27% on Te and 16% on Cu, and moves the atoms mostly perpendicular to c. Y moves furthest."]}, "run_times": {"this_property": ["r²SCAN single point, 13 runs (8 atoms, 256 k-points): 16 to 43 s each on 4 vCPUs (Intel Xeon), summing to 6.8 min.", "r²SCAN single point, 44 runs: from 13 s (16 atoms, 128 k-points) to 85 s (32 atoms, 64 k-points) on 16 vCPUs, summing to 23 min.", "r²SCAN DFPT permittivity and Born charges with their ground state (8 atoms, 192 k-points, further k-points of its own for the field's response): 22 s on 16 vCPUs (Intel Xeon).", "phonopy, phonon spectrum and thermal properties from given force constants (8 atoms): 1 s on 4 vCPUs (AMD EPYC).", "phonopy, phonon density of states from given force constants (8 atoms): 1 s on 4 vCPUs (AMD EPYC).", "phonopy, phonon dispersion from given force constants (8 atoms): 1 s on 4 vCPUs (AMD EPYC).", "Together these used 6.7 vCPU-hours."]}}